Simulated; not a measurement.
{"formula": "Tl2Hg3S4", "space_group": "C2/c", "property": "relaxed structure and ground state", "method": {"name": "PBEsol", "program": "VASP 6.6.1", "in_general": "The crystal is relaxed with density functional theory in VASP, a plane-wave PAW code, using PBEsol, a GGA functional, with spin. DFT starts from a learned potential's guess (PET-MAD or PET-OMat) where that lies near the starting structure, and from the starting structure too where the guess goes far. A few collinear magnetic orders are tried wherever a moment survives, and the relaxation keeps the starting symmetry unless such an order lowers it. All this is at 0 K, for perfectly ordered crystals, without zero-point energy, spin–orbit coupling, a Hubbard U or long-range dispersion forces. VASP gives the energies, forces and stresses, and our own optimiser moves the atoms and the cell, with the stress corrected for the finite cutoff.", "caveats": ["Spin–orbit coupling, which is left out, may narrow this gap. In our tests on 202 insulators with thallium, pooled over methods from PBE and r²SCAN to hybrids and G₀W₀, it took 0.15 eV off the gap in the median, and up to 1.0."]}, "structure": {"cell": {"a": 11.514, "b": 6.683, "c": 12.973, "beta": 114.88}, "sites": [["Tl", "8f", 0.1778, 0.0787, 0.0521], ["Hg", "4e", 0, 0.124, 0.25], ["Hg", "8f", 0.0591, 0.3865, 0.6512], ["S", "8f", 0.0873, 0.3486, 0.427], ["S", "8f", 0.1804, 0.111, 0.7552]], "relaxed_in": "PBEsol", "starting_structure": "a measured one from the Crystallography Open Database", "before_relaxation": {"space_group": "C2/c", "cell": {"a": 11.493, "b": 6.695, "c": 12.937, "beta": 114.98}, "sites": [["Tl", "8f", 0.174, 0.0785, 0.0494], ["Hg", "4e", 0, 0.1252, 0.25], ["Hg", "8f", 0.0616, 0.3869, 0.6522], ["S", "8f", 0.0871, 0.3527, 0.4256], ["S", "8f", 0.1787, 0.1093, 0.7566]]}}, "values": {"volume_Å3_per_atom": 25.16, "density_g_per_cm3": 8.35, "formation_energy_eV_per_atom": -0.228, "band_gap_eV": 1.4, "least_direct_gap_eV": 1.61, "magnetic_order": "none"}, "measured": ["Measured at an unlisted temperature: a = 11.493 Å, b = 6.695 Å, c = 12.937 Å and β = 114.98° (Johnsen et al., Chemistry of Materials, 2011; COD 4000817). The relaxed volume is 0.4% larger. In the measured cell, the relaxed fractional coordinates put every atom within 0.05 Å of its measured place."], "notes_on_the_results": {"notes": ["Relaxed Tl₂Hg₃S₄: space group C2/c, 18 atoms in the primitive cell, 25.16 Å³ per atom, 8.35 g/cm³", "Neighbours: Tl has 4 S at 2.91 to 3.23 Å, 1 Tl at 3.43 Å and 1 Hg at 3.55 Å [TlS₄, all to one side, with angles of 72 to 159°; 1 more S at 3.65 Å]. Hg1 has 4 S (2 at 2.57 and 2 at 2.58 Å) [HgS₄ tetrahedron, angles 105 to 113°]. Hg2 has 4 S (2 at 2.36, 1 at 3.07 and 1 at 3.11 Å, the nearest two 167° apart), 1 Hg at 3.37 Å and 1 Tl at 3.55 Å [HgS₄, with angles of 85 to 167°]. S1 has 3 Hg (1 at 2.36, 1 at 2.57 and 1 at 3.07 Å, the nearest two 97° apart) and 2 Tl at 3.02 and 3.23 Å. S2 has 3 Hg (1 at 2.36, 1 at 2.58 and 1 at 3.11 Å, the nearest two 101° apart) and 2 Tl at 2.91 and 3.13 Å.", "Formation energy: −0.228 eV per atom, from hcp Tl (space group P6_3/mmc), solid Hg (space group R-3m) and orthorhombic S₈ (space group Fddd).", "Magnetism: no moments survive from a start with parallel spins.", "Band gap (PBEsol): 1.40 eV, indirect, from a point near k = (0.72, 0.4, −0.24) to Γ. The least direct gap is 1.61 eV, at the zone-boundary point k = (0.5, 0.5, 0). Spin–orbit coupling, which is left out, may narrow this gap. In our tests on 202 insulators with thallium, pooled over methods from PBE and r²SCAN to hybrids and G₀W₀, it took 0.15 eV off the gap in the median, and up to 1.0. Here k is in the reciprocal axes of the conventional cell."]}, "run_times": {"this_calculation": ["VASP, PBEsol single point (18 atoms, 15 k-points, spin-polarised, light settings): 52 s on 32 vCPUs (Intel Xeon).", "The learned potential PET-OMat, finite-difference Hessian to precondition DFT's relaxation, 2 runs (18 atoms): 10 s each on 4 vCPUs (AMD EPYC).", "VASP, PBEsol relaxation, 2 runs (18 atoms): 4.1 min (50 k-points, 3 steps) and 4.5 min (15 k-points, 5 steps) on 32 vCPUs.", "VASP, PBEsol single point with band energies (18 atoms, 24 k-points, bands at 98 k-points): 4.8 min on 32 vCPUs (Intel Xeon).", "Together these used 7.6 vCPU-hours."]}}